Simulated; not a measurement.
{"formula": "Mn3PS8", "space_group": "R-3m", "property": "phonon spectrum", "method": {"name": "harmonic phonons by finite displacements in r²SCAN+rVV10", "program": "The DFT code for the forces and phonopy 4.13 for the interpolation, with our own scripts for the force constants and sums", "known_error": "In our tests of r²SCAN on magnetic insulators, mostly with a U, the highest optical frequency at Γ, without any longitudinal shift, was typically 1% from the measured one and at worst 35% (17 crystals), and the entropy, which lacks the spins' part, up to 22% too low (4)."}, "notes": ["The force constants are from frozen waves at 4 distinct wavevectors, on a superlattice that is at least 13 Å across.", "The sums over the modes are given whether or not the crystal survives to each temperature, and leave out anharmonicity, thermal expansion and the spins' part.", "An instability between the calculated wavevectors could be missed, as could a weak one to a uniform strain.", "The Debye temperature is that of a Debye spectrum with the same mean frequency, and can lie far from the usual one, which rests on the sound waves.", "Wavevectors q are in the reciprocal axes of the conventional cell.", "The remaining notes are on the crystal's structure and ground state.", "Without a U, the gap in r²SCAN+rVV10 of a compound with moments on an open d shell can be several times too narrow.", "r²SCAN+rVV10 can choose the wrong magnetic order, or give one to a crystal that really has none."], "caution": "Some of these results are doubtful; see the notes after them.", "values": {"has_imaginary_modes": false, "highest_frequency_cm-1": 429, "optical_frequencies_at_gamma_cm-1": [153, 155, 155, 170, 170, 186, 238, 257, 257, 257, 257, 263, 263, 270, 270, 277, 277, 277, 277, 279, 286, 300, 300, 306, 330, 330, 333, 333, 344, 375, 409, 409, 427], "frequencies_at_zone_boundary_cm-1": {"q = (0, 0, 3/2)": [27, 27, 60, 160, 160, 163, 168, 168, 185, 235, 251, 251, 263, 263, 264, 264, 273, 275, 275, 276, 277, 279, 279, 283, 301, 301, 303, 328, 328, 332, 332, 337, 373, 405, 405, 429], "q = (1/2, 0, 1/2)": [79, 87, 117, 120, 138, 145, 175, 183, 216, 216, 223, 246, 265, 268, 275, 276, 278, 278, 281, 288, 292, 299, 301, 304, 319, 320, 322, 323, 335, 340, 342, 346, 363, 373, 380, 414], "q = (0, 1/2, 1)": [80, 90, 119, 123, 142, 150, 175, 180, 213, 221, 221, 251, 265, 266, 270, 271, 278, 280, 280, 293, 294, 300, 302, 303, 317, 320, 320, 320, 332, 335, 346, 350, 362, 372, 376, 407]}, "dispersion_cm-1": {"(ζ, 0, 0)": {"ζ = 0": [0, 0, 0, 153, 155, 155, 170, 170, 186, 238, 257, 257, 257, 257, 263, 263, 270, 270, 277, 277, 277, 277, 279, 286, 300, 300, 306, 330, 330, 333, 333, 344, 375, 409, 409, 427], "ζ = 3/4*": [51, 66, 105, 137, 149, 155, 155, 186, 198, 218, 251, 252, 264, 265, 267, 271, 272, 274, 278, 282, 284, 293, 296, 303, 305, 305, 318, 324, 325, 327, 331, 342, 368, 393, 402, 418], "ζ = 3/2": [80, 90, 119, 123, 142, 150, 175, 180, 213, 221, 221, 251, 265, 266, 270, 271, 278, 280, 280, 293, 294, 300, 302, 303, 317, 320, 320, 320, 332, 335, 346, 350, 362, 372, 376, 407]}, "(ζ, ζ, 0)": {"ζ = 0": [0, 0, 0, 153, 155, 155, 170, 170, 186, 238, 257, 257, 257, 257, 263, 263, 270, 270, 277, 277, 277, 277, 279, 286, 300, 300, 306, 330, 330, 333, 333, 344, 375, 409, 409, 427], "ζ = 1/3*": [93, 94, 101, 135, 159, 159, 164, 184, 186, 195, 254, 255, 268, 270, 274, 277, 280, 281, 287, 289, 294, 295, 297, 299, 306, 318, 318, 321, 344, 345, 350, 351, 363, 378, 383, 386], "ζ = 1/2": [80, 90, 119, 123, 142, 150, 175, 180, 213, 221, 221, 251, 265, 266, 270, 271, 278, 280, 280, 293, 294, 300, 302, 303, 317, 320, 320, 320, 332, 335, 346, 350, 362, 372, 376, 407]}, "(0, 0, ζ)": {"ζ = 0": [0, 0, 0, 153, 155, 155, 170, 170, 186, 238, 257, 257, 257, 257, 263, 263, 270, 270, 277, 277, 277, 277, 279, 286, 300, 300, 306, 330, 330, 333, 333, 344, 375, 409, 409, 427], "ζ = 3/4*": [19, 19, 42, 158, 158, 158, 169, 169, 186, 237, 254, 254, 260, 260, 264, 264, 271, 271, 276, 276, 278, 278, 280, 285, 301, 301, 305, 328, 328, 333, 333, 340, 374, 407, 407, 428], "ζ = 3/2": [27, 27, 60, 160, 160, 163, 168, 168, 185, 235, 251, 251, 263, 263, 264, 264, 273, 275, 275, 276, 277, 279, 279, 283, 301, 301, 303, 328, 328, 332, 332, 337, 373, 405, 405, 429]}}, "density_of_states": {"bin_width_cm-1": 25, "percent_of_modes": [0, 1, 2, 2, 3, 5, 6, 4, 4, 3, 15, 19, 13, 10, 4, 4, 3, 0]}, "mean_frequency_cm-1": 263, "mean_frequency_by_element_cm-1": {"Mn": 244, "P": 295, "S": 266}, "debye_temperature_of_the_mean_frequency_K": 505, "widest_gap_cm-1": 0, "zero_point_energy_meV_per_atom": 48.9, "vibrational_free_energy_meV_per_atom": {"50 K": 49, "100 K": 47, "200 K": 37, "298 K": 18, "600 K": -81, "1000 K": -271}, "vibrational_entropy_J_per_K_mol_atoms": {"50 K": 1.2, "100 K": 5.0, "200 K": 14.7, "298 K": 22.8, "600 K": 38.9, "1000 K": 51.4}, "isochoric_heat_capacity_J_per_K_mol_atoms": {"50 K": 2.6, "100 K": 9.3, "200 K": 18.4, "298 K": 21.6, "600 K": 24.1, "1000 K": 24.6}, "isochoric_specific_heat_at_298_K_J_per_g_K": 0.574, "mean_on_site_force_constant_N_per_m": {"Mn": 227, "P": 176, "S": 145}, "rms_displacement_along_one_axis_at_298_K_Å": null, "rms_displacement_along_one_axis_at_0_K_Å": {"Mn": 0.042, "P": 0.048, "S": 0.049}, "rms_displacement_by_axis_at_298_K_Å": null}, "structure": {"cell": {"a": 6.658, "c": 17.195}, "sites": [["Mn", "9d", 0.5, 0, 0.5], ["P", "3b", 0, 0, 0.5], ["S", "6c", 0, 0, 0.2434], ["S", "18h", 0.1642, 0.8358, 0.5744]], "relaxed_in": "r²SCAN+rVV10", "starting_structure": "a calculated one from the Alexandria database"}, "ground_state": {"method": "r²SCAN+rVV10", "program": "dft", "energy_above_hull_meV_per_atom": 29, "magnetic_order": "antiferromagnetic"}, "notes_on_the_results": {"notes": ["No Born charges could be had, so the LO–TO splitting is left out near Γ, and the top of each band of modes may be too low. So may the highest frequency, and any gap between the bands may be too wide or not be real.", "The zone's boundary is listed only where a wave doubles the cell. The softest mode there has 56% of its kinetic energy on S and 37% on Mn, and moves the atoms mostly perpendicular to c.", "The spectrum has no gap wider than 6 cm⁻¹.", "In the interpolation, a few waves near zero frequency give 36% of the atoms' mass-weighted mean square displacement when warm. So the displacements at 298 K are unsettled and may be far off, and those at 0 K and the sums at 50 to 200 K are less sure than the rest.", "The forces are those of its calculated antiferromagnetic order at 0 K.", "The dispersion's lines are in the reciprocal axes of the conventional cell, and run from Γ up to the wave that doubles the primitive cell. A point with * is interpolated, which is least sure for the lowest branches, and can make a real mode imaginary. Here the interpolation may well make the lowest modes too soft. Without the LO–TO splitting, its longitudinal modes may be too low at ζ = 0, and any interpolated point is less sure."]}, "run_times": {"this_property": ["r²SCAN+rVV10 single point, 41 runs (spin-polarised): from 20 s (24 atoms, 200 k-points) to 2.2 min (48 atoms, 100 k-points) on 16 vCPUs (AMD EPYC), summing to 60 min.", "PBEsol+U single point, 12 runs (24 atoms, spin-polarised): from 6 s (16 k-points, light settings) to 23 s (25 k-points) on 4 vCPUs (AMD EPYC), summing to 2.4 min.", "PBEsol+U search for the lowest filling of the orbitals, 2 runs (24 atoms, 16 k-points, spin-polarised, light settings): 5 to 25 s each on 4 vCPUs (AMD EPYC).", "PBEsol+U relaxation, 2 runs (24 atoms, spin-polarised): 29 s (108 k-points, 9 steps) and 58 s (242 k-points, 6 steps) on 16 vCPUs (AMD EPYC).", "PBEsol+U single point with band energies (24 atoms, 242 k-points, bands at 68 k-points, spin-polarised): 29 s on 16 vCPUs (AMD EPYC).", "phonopy, phonon spectrum and thermal properties from given force constants (12 atoms): 2 s on 4 vCPUs (AMD EPYC).", "phonopy, phonon density of states from given force constants (12 atoms): 2 s on 4 vCPUs (AMD EPYC).", "phonopy, phonon dispersion from given force constants (12 atoms): 2 s on 4 vCPUs (AMD EPYC).", "Together these used 17 vCPU-hours."]}}